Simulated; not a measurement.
{"material": "amorphous InPO₄ on GaN", "family": "amorphous insulators on GaN and silicon carbide", "design": {"channel": "GaN", "host": "P", "guest": "In", "share": 0.5, "nitrogen": 0}, "what": "one periodic stack of amorphous InPO₄ and GaN(0001), with two interfaces", "formula": "Ga120In20H18N120O89P20", "method": "Quenched from the melt with the learned potential PET-MAD, and partly relaxed in r²SCAN with the channel's inner planes held. The barriers use this stack's line-up, HSE06 edges for the channel, and dielectric-dependent PBE0 edges for the vibrating glass. The channel is two mirrored halves, whose backs are capped with hydrogen and face each other across a gap.", "check_against_measurements": {"summary": "Barriers for holes were compared with 18 photoemission values from three groups, mostly of simple oxides on GaN. A change of insulator within one group's values was 0.63 eV off, against 1.03 eV for predicting no change, but among the metal oxides alone it was hardly better than predicting no change. Barriers for electrons failed the same check (1.6 eV off, no better than no change), and oxynitrides, the interface's own dipole and the other properties are unchecked.", "properties": {"barrier for holes": {"bar": "missed, with an error in a change of 0.63 eV, where 0.5 was allowed and predicting no change gives 1.03", "least_change_taken_as_resolved": "0.65 eV"}}, "failed": {"barrier for electrons": "an error in a change of 1.63 eV, against a bar of 0.50 and 1.60 for predicting no change"}}, "known_limit": "Against 12 measured cases on GaN and SiC, ten of this method's conduction edges were within about 0.8 eV, as often high as low. MgO's was about 3 eV too low, and that of an oxide of Al and Ti 1.5 eV too high. So a change in the barrier for electrons between insulators was no better than predicting none.", "caveats": ["By our own rule, a cell is partly crystallised if its cations' strongest Bragg peak is over half a perfect crystal's. Glassy ones have 0.15 to 0.4 of it, and some lie between.", "The hybrid's gaps of these glasses can miss those of real films by about 2 eV either way. Silica's is 9.9 eV against a measured 8.9 (Afanas'ev and Stesmans, 2000), and MgO's barriers on GaN are 2.3 eV for holes and 0.1 for electrons, against a measured 1.2 and 2.8 (Supardan and colleagues, 2019)."], "quench_ps": 14.4, "partly_crystallised": false, "strongest_bragg_peak_of_the_cations": 0.158, "barriers_ev": {"electrons": 1.004, "holes": 1.835}, "r2scan_gap_at_one_k_point_ev": 2.349, "largest_force_left_ev_angstrom": 0.046, "structure_from_learned_potential": {"lattice_angstrom": [[9.567, 5.524, 0.0], [-9.567, 5.524, 0.0], [0.0, 0.0, 49.473]], "sites_fractional": [["Ga", 0.9985, 0.4986, 0.5651], ["Ga", 0.1702, 0.8353, 0.5646], ["Ga", 0.0013, 0.9994, 0.5648], ["Ga", 0.1693, 0.3312, 0.5649], ["Ga", 0.3279, 0.6612, 0.5679], ["Ga", 0.3313, 0.1611, 0.5646], ["Ga", 0.5116, 0.4956, 0.5679], ["Ga", 0.6725, 0.841, 0.5692], ["Ga", 0.516, 0.0072, 0.5708], ["Ga", 0.6579, 0.3463, 0.5674], ["Ga", 0.8373, 0.6704, 0.5671], ["Ga", 0.8284, 0.1616, 0.5723], ["N", 0.1666, 0.6658, 0.5534], ["N", 0.3431, 0.9989, 0.5537], ["N", 0.1664, 0.1636, 0.5528], ["N", 0.3416, 0.5006, 0.5557], ["N", 0.4982, 0.8296, 0.5568], ["N", 0.4903, 0.3275, 0.5516], ["N", 0.6684, 0.6688, 0.5548], ["N", 0.8354, 0.004, 0.5542], ["N", 0.671, 0.1845, 0.5556], ["N", 0.8324, 0.5029, 0.5547], ["N", 0.0027, 0.8332, 0.5527], ["N", 0.9993, 0.3307, 0.5548], ["Ga", 0.1671, 0.6667, 0.5142], ["Ga", 0.3361, 0.0001, 0.5147], ["Ga", 0.1666, 0.1659, 0.5138], ["Ga", 0.3356, 0.5007, 0.5153], ["Ga", 0.5, 0.8334, 0.5161], ["Ga", 0.4993, 0.3328, 0.5134], ["Ga", 0.6668, 0.6674, 0.5153], ["Ga", 0.8329, 0.0012, 0.5151], ["Ga", 0.6674, 0.1693, 0.5161], ["Ga", 0.8325, 0.5001, 0.5148], ["Ga", 0.9999, 0.833, 0.514], ["Ga", 0.9982, 0.3312, 0.5152], ["N", 0.0, 0.5, 0.5017], ["N", 0.1667, 0.8333, 0.5017], ["N", 0.0, 0.0, 0.5017], ["N", 0.1667, 0.3333, 0.5017], ["N", 0.3333, 0.6667, 0.5017], ["N", 0.3333, 0.1667, 0.5017], ["N", 0.5, 0.5, 0.5017], ["N", 0.6667, 0.8333, 0.5017], ["N", 0.5, 0.0, 0.5017], ["N", 0.6667, 0.3333, 0.5017], ["N", 0.8333, 0.6667, 0.5017], ["N", 0.8333, 0.1667, 0.5017], ["Ga", 0.0, 0.5, 0.4621], ["Ga", 0.1667, 0.8333, 0.4621], ["Ga", 0.0, 0.0, 0.4621], ["Ga", 0.1667, 0.3333, 0.4621], ["Ga", 0.3333, 0.6667, 0.4621], ["Ga", 0.3333, 0.1667, 0.4621], ["Ga", 0.5, 0.5, 0.4621], ["Ga", 0.6667, 0.8333, 0.4621], ["Ga", 0.5, 0.0, 0.4621], ["Ga", 0.6667, 0.3333, 0.4621], ["Ga", 0.8333, 0.6667, 0.4621], ["Ga", 0.8333, 0.1667, 0.4621], ["N", 0.1667, 0.6667, 0.4492], ["N", 0.3333, 1.0, 0.4492], ["N", 0.1667, 0.1667, 0.4492], ["N", 0.3333, 0.5, 0.4492], ["N", 0.5, 0.8333, 0.4492], ["N", 0.5, 0.3333, 0.4492], ["N", 0.6667, 0.6667, 0.4492], ["N", 0.8333, 1.0, 0.4492], ["N", 0.6667, 0.1667, 0.4492], ["N", 0.8333, 0.5, 0.4492], ["N", 0.0, 0.8333, 0.4492], ["N", 1.0, 0.3333, 0.4492], ["Ga", 0.1667, 0.6667, 0.4096], ["Ga", 0.3333, 1.0, 0.4096], ["Ga", 0.1667, 0.1667, 0.4096], ["Ga", 0.3333, 0.5, 0.4096], ["Ga", 0.5, 0.8333, 0.4096], ["Ga", 0.5, 0.3333, 0.4096], ["Ga", 0.6667, 0.6667, 0.4096], ["Ga", 0.8333, 1.0, 0.4096], ["Ga", 0.6667, 0.1667, 0.4096], ["Ga", 0.8333, 0.5, 0.4096], ["Ga", 0.0, 0.8333, 0.4096], ["Ga", 1.0, 0.3333, 0.4096], ["N", 0.0, 0.5, 0.3967], ["N", 0.1667, 0.8333, 0.3967], ["N", 0.0, 0.0, 0.3967], ["N", 0.1667, 0.3333, 0.3967], ["N", 0.3333, 0.6667, 0.3967], ["N", 0.3333, 0.1667, 0.3967], ["N", 0.5, 0.5, 0.3967], ["N", 0.6667, 0.8333, 0.3967], ["N", 0.5, 0.0, 0.3967], ["N", 0.6667, 0.3333, 0.3967], ["N", 0.8333, 0.6667, 0.3967], ["N", 0.8333, 0.1667, 0.3967], ["Ga", 0.0, 0.5, 0.3571], ["Ga", 0.1667, 0.8333, 0.3571], ["Ga", 0.0, 0.0, 0.3571], ["Ga", 0.1667, 0.3333, 0.3571], ["Ga", 0.3333, 0.6667, 0.3571], ["Ga", 0.3333, 0.1667, 0.3571], ["Ga", 0.5, 0.5, 0.3571], ["Ga", 0.6667, 0.8333, 0.3571], ["Ga", 0.5, 0.0, 0.3571], ["Ga", 0.6667, 0.3333, 0.3571], ["Ga", 0.8333, 0.6667, 0.3571], ["Ga", 0.8333, 0.1667, 0.3571], ["N", 0.1667, 0.6667, 0.3442], ["N", 0.3333, 1.0, 0.3442], ["N", 0.1667, 0.1667, 0.3442], ["N", 0.3333, 0.5, 0.3442], ["N", 0.5, 0.8333, 0.3442], ["N", 0.5, 0.3333, 0.3442], ["N", 0.6667, 0.6667, 0.3442], ["N", 0.8333, 1.0, 0.3442], ["N", 0.6667, 0.1667, 0.3442], ["N", 0.8333, 0.5, 0.3442], ["N", 0.0, 0.8333, 0.3442], ["N", 1.0, 0.3333, 0.3442], ["H", 0.3333, 1.0, 0.3236], ["H", 0.1667, 0.1667, 0.3236], ["H", 0.3333, 0.5, 0.3236], ["H", 0.5, 0.8333, 0.3236], ["H", 0.6667, 0.6667, 0.3236], ["H", 0.6667, 0.1667, 0.3236], ["H", 0.8333, 0.5, 0.3236], ["H", 0.0, 0.8333, 0.3236], ["H", 1.0, 0.3333, 0.3236], ["Ga", 0.9973, 0.4959, 0.0017], ["Ga", 0.1592, 0.8285, 0.0017], ["Ga", 0.9989, 0.9936, 0.0004], ["Ga", 0.1677, 0.3322, 0.9956], ["Ga", 0.3361, 0.6647, 0.0018], ["Ga", 0.3412, 0.163, 0.0014], ["Ga", 0.4972, 0.4911, 0.9988], ["Ga", 0.665, 0.8326, 0.0009], ["Ga", 0.4932, 0.0044, 0.9978], ["Ga", 0.6527, 0.3195, 0.9982], ["Ga", 0.8292, 0.6593, 0.0019], ["Ga", 0.8343, 0.1685, 0.0005], ["N", 0.1662, 0.6632, 0.0122], ["N", 0.3248, 0.9884, 0.0143], ["N", 0.1686, 0.1644, 0.0104], ["N", 0.332, 0.4956, 0.012], ["N", 0.4988, 0.8348, 0.0134], ["N", 0.5011, 0.3354, 0.0149], ["N", 0.6622, 0.6631, 0.012], ["N", 0.8341, 0.0005, 0.012], ["N", 0.665, 0.1613, 0.0126], ["N", 0.8269, 0.4915, 0.0132], ["N", 0.9941, 0.8277, 0.015], ["N", 0.0039, 0.3308, 0.013], ["Ga", 0.1668, 0.6664, 0.0525], ["Ga", 0.3331, 0.9986, 0.0529], ["Ga", 0.1675, 0.1674, 0.0513], ["Ga", 0.3331, 0.4983, 0.0517], ["Ga", 0.5, 0.8345, 0.0523], ["Ga", 0.5013, 0.3345, 0.0531], ["Ga", 0.6653, 0.6655, 0.0521], ["Ga", 0.8335, 0.0004, 0.0522], ["Ga", 0.6659, 0.1661, 0.0519], ["Ga", 0.8316, 0.4981, 0.0523], ["Ga", 0.9994, 0.8329, 0.0534], ["Ga", 0.0014, 0.3328, 0.0522], ["N", 0.0, 0.5, 0.0654], ["N", 0.1667, 0.8333, 0.0654], ["N", 0.0, 0.0, 0.0654], ["N", 0.1667, 0.3333, 0.0654], ["N", 0.3333, 0.6667, 0.0654], ["N", 0.3333, 0.1667, 0.0654], ["N", 0.5, 0.5, 0.0654], ["N", 0.6667, 0.8333, 0.0654], ["N", 0.5, 0.0, 0.0654], ["N", 0.6667, 0.3333, 0.0654], ["N", 0.8333, 0.6667, 0.0654], ["N", 0.8333, 0.1667, 0.0654], ["Ga", 0.0, 0.5, 0.105], ["Ga", 0.1667, 0.8333, 0.105], ["Ga", 0.0, 0.0, 0.105], ["Ga", 0.1667, 0.3333, 0.105], ["Ga", 0.3333, 0.6667, 0.105], ["Ga", 0.3333, 0.1667, 0.105], ["Ga", 0.5, 0.5, 0.105], ["Ga", 0.6667, 0.8333, 0.105], ["Ga", 0.5, 0.0, 0.105], ["Ga", 0.6667, 0.3333, 0.105], ["Ga", 0.8333, 0.6667, 0.105], ["Ga", 0.8333, 0.1667, 0.105], ["N", 0.1667, 0.6667, 0.1179], ["N", 0.3333, 1.0, 0.1179], ["N", 0.1667, 0.1667, 0.1179], ["N", 0.3333, 0.5, 0.1179], ["N", 0.5, 0.8333, 0.1179], ["N", 0.5, 0.3333, 0.1179], ["N", 0.6667, 0.6667, 0.1179], ["N", 0.8333, 1.0, 0.1179], ["N", 0.6667, 0.1667, 0.1179], ["N", 0.8333, 0.5, 0.1179], ["N", 0.0, 0.8333, 0.1179], ["N", 1.0, 0.3333, 0.1179], ["Ga", 0.1667, 0.6667, 0.1575], ["Ga", 0.3333, 1.0, 0.1575], ["Ga", 0.1667, 0.1667, 0.1575], ["Ga", 0.3333, 0.5, 0.1575], ["Ga", 0.5, 0.8333, 0.1575], ["Ga", 0.5, 0.3333, 0.1575], ["Ga", 0.6667, 0.6667, 0.1575], ["Ga", 0.8333, 1.0, 0.1575], ["Ga", 0.6667, 0.1667, 0.1575], ["Ga", 0.8333, 0.5, 0.1575], ["Ga", 0.0, 0.8333, 0.1575], ["Ga", 1.0, 0.3333, 0.1575], ["N", 0.0, 0.5, 0.1704], ["N", 0.1667, 0.8333, 0.1704], ["N", 0.0, 0.0, 0.1704], ["N", 0.1667, 0.3333, 0.1704], ["N", 0.3333, 0.6667, 0.1704], ["N", 0.3333, 0.1667, 0.1704], ["N", 0.5, 0.5, 0.1704], ["N", 0.6667, 0.8333, 0.1704], ["N", 0.5, 0.0, 0.1704], ["N", 0.6667, 0.3333, 0.1704], ["N", 0.8333, 0.6667, 0.1704], ["N", 0.8333, 0.1667, 0.1704], ["Ga", 0.0, 0.5, 0.21], ["Ga", 0.1667, 0.8333, 0.21], ["Ga", 0.0, 0.0, 0.21], ["Ga", 0.1667, 0.3333, 0.21], ["Ga", 0.3333, 0.6667, 0.21], ["Ga", 0.3333, 0.1667, 0.21], ["Ga", 0.5, 0.5, 0.21], ["Ga", 0.6667, 0.8333, 0.21], ["Ga", 0.5, 0.0, 0.21], ["Ga", 0.6667, 0.3333, 0.21], ["Ga", 0.8333, 0.6667, 0.21], ["Ga", 0.8333, 0.1667, 0.21], ["N", 0.1667, 0.6667, 0.2229], ["N", 0.3333, 1.0, 0.2229], ["N", 0.1667, 0.1667, 0.2229], ["N", 0.3333, 0.5, 0.2229], ["N", 0.5, 0.8333, 0.2229], ["N", 0.5, 0.3333, 0.2229], ["N", 0.6667, 0.6667, 0.2229], ["N", 0.8333, 1.0, 0.2229], ["N", 0.6667, 0.1667, 0.2229], ["N", 0.8333, 0.5, 0.2229], ["N", 0.0, 0.8333, 0.2229], ["N", 1.0, 0.3333, 0.2229], ["H", 0.3333, 1.0, 0.2435], ["H", 0.1667, 0.1667, 0.2435], ["H", 0.3333, 0.5, 0.2435], ["H", 0.5, 0.8333, 0.2435], ["H", 0.6667, 0.6667, 0.2435], ["H", 0.6667, 0.1667, 0.2435], ["H", 0.8333, 0.5, 0.2435], ["H", 0.0, 0.8333, 0.2435], ["H", 1.0, 0.3333, 0.2435], ["O", 0.6005, 0.4385, 0.5964], ["O", 0.5675, 0.3468, 0.9073], ["O", 0.3161, 0.1349, 0.602], ["In", 0.0583, 0.4436, 0.7849], ["O", 0.1894, 0.2852, 0.8414], ["O", 0.9277, 0.2085, 0.6084], ["O", 0.56, 0.2571, 0.7072], ["O", 0.0643, 0.2558, 0.7954], ["P", 0.5065, 0.0479, 0.8391], ["O", 0.189, 0.5675, 0.7153], ["O", 0.8075, 0.2888, 0.8738], ["O", 0.3718, 0.6476, 0.664], ["In", 0.3057, 0.4755, 0.8653], ["O", 0.4938, 0.9421, 0.8605], ["P", 0.1757, 0.9065, 0.7129], ["O", 0.6924, 0.9533, 0.7743], ["O", 0.5469, 0.6019, 0.6402], ["O", 0.9824, 0.4807, 0.9641], ["O", 0.3172, 0.9389, 0.7248], ["O", 0.8711, 0.3617, 0.9218], ["O", 0.2098, 0.5964, 0.8693], ["O", 0.7337, 0.4467, 0.8144], ["O", 0.7307, 0.1067, 0.6708], ["O", 0.3282, 0.3711, 0.7984], ["O", 0.2361, 0.1501, 0.9415], ["P", 0.807, 0.4573, 0.7873], ["O", 0.1032, 0.4159, 0.6357], ["P", 0.9811, 0.8137, 0.9542], ["O", 0.3805, 0.6735, 0.9629], ["O", 0.8812, 0.855, 0.6447], ["O", 0.4267, 0.3715, 0.8694], ["In", 0.2791, 0.1524, 0.8552], ["O", 0.7188, 0.3495, 0.961], ["O", 0.6887, 0.5267, 0.8723], ["O", 0.1852, 0.1189, 0.8097], ["O", 0.9911, 0.9714, 0.6022], ["O", 0.1811, 0.8649, 0.6016], ["P", 0.065, 0.4157, 0.7161], ["In", 0.7645, 0.9371, 0.6767], ["O", 0.5229, 0.6, 0.7841], ["In", 0.7913, 0.4423, 0.8533], ["O", 0.6432, 0.1101, 0.8242], ["O", 0.4734, 0.1574, 0.8501], ["In", 0.6318, 0.0709, 0.6333], ["O", 0.7286, 0.7988, 0.7418], ["O", 0.7072, 0.4762, 0.6828], ["O", 0.1891, 0.3124, 0.6016], ["P", 0.5065, 0.8181, 0.9522], ["O", 0.6689, 0.0329, 0.5946], ["In", 0.4106, 0.1483, 0.7384], ["O", 0.9691, 0.9417, 0.9638], ["O", 0.8162, 0.3205, 0.7833], ["P", 0.295, 0.9987, 0.6151], ["O", 0.5307, 0.4598, 0.7206], ["In", 0.6385, 0.5949, 0.7522], ["O", 0.8567, 0.678, 0.9645], ["O", 0.0778, 0.1843, 0.6449], ["P", 0.3859, 0.5391, 0.7992], ["In", 0.1805, 0.9815, 0.914], ["O", 0.9572, 0.0039, 0.6898], ["O", 0.0599, 0.4606, 0.8293], ["P", 0.8306, 0.236, 0.9004], ["O", 0.7231, 0.4762, 0.7646], ["P", 0.8038, 0.931, 0.76], ["O", 0.9926, 0.6062, 0.8583], ["P", 0.56, 0.3922, 0.6963], ["O", 0.1952, 0.9279, 0.8473], ["In", 0.6569, 0.1131, 0.7818], ["O", 0.4534, 0.3544, 0.6735], ["O", 0.4051, 0.5799, 0.8289], ["P", 0.2267, 0.8681, 0.8227], ["In", 0.0896, 0.0109, 0.6595], ["O", 0.004, 0.5137, 0.6024], ["In", 0.5875, 0.4297, 0.6385], ["O", 0.8477, 0.2144, 0.9631], ["O", 0.2586, 0.999, 0.6448], ["O", 0.128, 0.7934, 0.691], ["O", 0.5925, 0.8542, 0.6461], ["O", 0.205, 0.72, 0.8282], ["In", 0.5026, 0.9695, 0.9009], ["O", 0.6421, 0.83, 0.963], ["O", 0.1767, 0.3567, 0.9589], ["P", 0.8642, 0.8369, 0.6138], ["O", 0.4846, 0.937, 0.9618], ["In", 0.1015, 0.9771, 0.7737], ["O", 0.6114, 0.732, 0.6853], ["O", 0.0646, 0.8708, 0.7348], ["O", 0.1126, 0.3164, 0.705], ["O", 0.6582, 0.2778, 0.6421], ["O", 0.39, 0.9556, 0.8169], ["P", 0.1308, 0.5563, 0.6206], ["In", 0.0817, 0.132, 0.7206], ["P", 0.0704, 0.2695, 0.622], ["O", 0.1291, 0.647, 0.6432], ["O", 0.7277, 0.8249, 0.6041], ["O", 0.9616, 0.5697, 0.7868], ["O", 0.8942, 0.0588, 0.7423], ["In", 0.7588, 0.3056, 0.6795], ["O", 0.9892, 0.8139, 0.9234], ["In", 0.4555, 0.2423, 0.9404], ["O", 0.4693, 0.1616, 0.9763], ["P", 0.1108, 0.5881, 0.8472], ["O", 0.3858, 0.0458, 0.9148], ["O", 0.1552, 0.8582, 0.7965], ["P", 0.5553, 0.4533, 0.8892], ["P", 0.1821, 0.256, 0.8105], ["O", 0.4352, 0.9976, 0.6116], ["O", 0.4816, 0.44, 0.9625], ["O", 0.2287, 0.1543, 0.7501], ["O", 0.0122, 0.3778, 0.7448], ["P", 0.5267, 0.7023, 0.6585], ["O", 0.8939, 0.9085, 0.781], ["O", 0.1504, 0.1062, 0.8878], ["P", 0.8539, 0.3502, 0.9534], ["O", 0.5301, 0.5582, 0.9046], ["O", 0.5021, 0.145, 0.7722], ["In", 0.2173, 0.6747, 0.6807], ["O", 0.8679, 0.7053, 0.6045], ["O", 0.2681, 0.6182, 0.6046], ["In", 0.1218, 0.2283, 0.9213], ["O", 0.2458, 0.4252, 0.9052], ["O", 0.9529, 0.4152, 0.6966], ["O", 0.204, 0.0461, 0.6981], ["O", 0.9486, 0.2049, 0.9], ["O", 0.2781, 0.5618, 0.7846], ["O", 0.4946, 0.8028, 0.9216], ["O", 0.124, 0.833, 0.9647], ["In", 0.3738, 0.5051, 0.9379], ["O", 0.6992, 0.1137, 0.9118]]}, "structure_after_r2scan": {"lattice_angstrom": [[9.567, 5.524, 0.0], [-9.567, 5.524, 0.0], [0.0, 0.0, 49.473]], "sites_fractional": [["Ga", 0.998, 0.4996, 0.5651], ["Ga", 0.17, 0.8363, 0.5646], ["Ga", 0.0002, 0.0003, 0.5648], ["Ga", 0.1684, 0.332, 0.565], ["Ga", 0.3272, 0.6622, 0.568], ["Ga", 0.3309, 0.1619, 0.5646], ["Ga", 0.5102, 0.4957, 0.5679], ["Ga", 0.6711, 0.8394, 0.5683], ["Ga", 0.5165, 0.0089, 0.5705], ["Ga", 0.6573, 0.3468, 0.5672], ["Ga", 0.8363, 0.6712, 0.5676], ["Ga", 0.8269, 0.1627, 0.5723], ["N", 0.1663, 0.6667, 0.5534], ["N", 0.3431, 1.0, 0.5537], ["N", 0.1658, 0.1645, 0.5529], ["N", 0.3407, 0.5016, 0.5558], ["N", 0.4979, 0.8307, 0.5568], ["N", 0.4898, 0.3283, 0.5515], ["N", 0.668, 0.6686, 0.5547], ["N", 0.8341, 0.0049, 0.5541], ["N", 0.6705, 0.1856, 0.555], ["N", 0.8322, 0.5044, 0.5548], ["N", 0.0019, 0.8339, 0.5529], ["N", 0.9985, 0.3316, 0.5549], ["Ga", 0.167, 0.6669, 0.5142], ["Ga", 0.3362, 0.0004, 0.5147], ["Ga", 0.1666, 0.1661, 0.5139], ["Ga", 0.3356, 0.5009, 0.5153], ["Ga", 0.4997, 0.8336, 0.5159], ["Ga", 0.4991, 0.3327, 0.5134], ["Ga", 0.6668, 0.6672, 0.5152], ["Ga", 0.833, 0.0016, 0.515], ["Ga", 0.6674, 0.1696, 0.5158], ["Ga", 0.8324, 0.5004, 0.5148], ["Ga", 0.9997, 0.833, 0.5141], ["Ga", 0.9981, 0.3314, 0.5152], ["N", 0.0, 0.5, 0.5017], ["N", 0.1667, 0.8333, 0.5017], ["N", 0.0, 0.0, 0.5017], ["N", 0.1667, 0.3333, 0.5017], ["N", 0.3333, 0.6667, 0.5017], ["N", 0.3333, 0.1667, 0.5017], ["N", 0.5, 0.5, 0.5017], ["N", 0.6667, 0.8333, 0.5017], ["N", 0.5, 0.0, 0.5017], ["N", 0.6667, 0.3333, 0.5017], ["N", 0.8333, 0.6667, 0.5017], ["N", 0.8333, 0.1667, 0.5017], ["Ga", 0.0, 0.5, 0.4621], ["Ga", 0.1667, 0.8333, 0.4621], ["Ga", 0.0, 0.0, 0.4621], ["Ga", 0.1667, 0.3333, 0.4621], ["Ga", 0.3333, 0.6667, 0.4621], ["Ga", 0.3333, 0.1667, 0.4621], ["Ga", 0.5, 0.5, 0.4621], ["Ga", 0.6667, 0.8333, 0.4621], ["Ga", 0.5, 0.0, 0.4621], ["Ga", 0.6667, 0.3333, 0.4621], ["Ga", 0.8333, 0.6667, 0.4621], ["Ga", 0.8333, 0.1667, 0.4621], ["N", 0.1667, 0.6667, 0.4492], ["N", 0.3333, 1.0, 0.4492], ["N", 0.1667, 0.1667, 0.4492], ["N", 0.3333, 0.5, 0.4492], ["N", 0.5, 0.8333, 0.4492], ["N", 0.5, 0.3333, 0.4492], ["N", 0.6667, 0.6667, 0.4492], ["N", 0.8333, 1.0, 0.4492], ["N", 0.6667, 0.1667, 0.4492], ["N", 0.8333, 0.5, 0.4492], ["N", 0.0, 0.8333, 0.4492], ["N", 1.0, 0.3333, 0.4492], ["Ga", 0.1667, 0.6667, 0.4096], ["Ga", 0.3333, 1.0, 0.4096], ["Ga", 0.1667, 0.1667, 0.4096], ["Ga", 0.3333, 0.5, 0.4096], ["Ga", 0.5, 0.8333, 0.4096], ["Ga", 0.5, 0.3333, 0.4096], ["Ga", 0.6667, 0.6667, 0.4096], ["Ga", 0.8333, 1.0, 0.4096], ["Ga", 0.6667, 0.1667, 0.4096], ["Ga", 0.8333, 0.5, 0.4096], ["Ga", 0.0, 0.8333, 0.4096], ["Ga", 1.0, 0.3333, 0.4096], ["N", 0.0, 0.5, 0.3967], ["N", 0.1667, 0.8333, 0.3967], ["N", 0.0, 0.0, 0.3967], ["N", 0.1667, 0.3333, 0.3967], ["N", 0.3333, 0.6667, 0.3967], ["N", 0.3333, 0.1667, 0.3967], ["N", 0.5, 0.5, 0.3967], ["N", 0.6667, 0.8333, 0.3967], ["N", 0.5, 0.0, 0.3967], ["N", 0.6667, 0.3333, 0.3967], ["N", 0.8333, 0.6667, 0.3967], ["N", 0.8333, 0.1667, 0.3967], ["Ga", 0.0, 0.5, 0.3571], ["Ga", 0.1667, 0.8333, 0.3571], ["Ga", 0.0, 0.0, 0.3571], ["Ga", 0.1667, 0.3333, 0.3571], ["Ga", 0.3333, 0.6667, 0.3571], ["Ga", 0.3333, 0.1667, 0.3571], ["Ga", 0.5, 0.5, 0.3571], ["Ga", 0.6667, 0.8333, 0.3571], ["Ga", 0.5, 0.0, 0.3571], ["Ga", 0.6667, 0.3333, 0.3571], ["Ga", 0.8333, 0.6667, 0.3571], ["Ga", 0.8333, 0.1667, 0.3571], ["N", 0.1667, 0.6667, 0.3442], ["N", 0.3333, 1.0, 0.3442], ["N", 0.1667, 0.1667, 0.3442], ["N", 0.3333, 0.5, 0.3442], ["N", 0.5, 0.8333, 0.3442], ["N", 0.5, 0.3333, 0.3442], ["N", 0.6667, 0.6667, 0.3442], ["N", 0.8333, 1.0, 0.3442], ["N", 0.6667, 0.1667, 0.3442], ["N", 0.8333, 0.5, 0.3442], ["N", 0.0, 0.8333, 0.3442], ["N", 1.0, 0.3333, 0.3442], ["H", 0.3333, 1.0, 0.3236], ["H", 0.1667, 0.1667, 0.3236], ["H", 0.3333, 0.5, 0.3236], ["H", 0.5, 0.8333, 0.3236], ["H", 0.6667, 0.6667, 0.3236], ["H", 0.6667, 0.1667, 0.3236], ["H", 0.8333, 0.5, 0.3236], ["H", 0.0, 0.8333, 0.3236], ["H", 1.0, 0.3333, 0.3236], ["Ga", 0.9988, 0.498, 0.0022], ["Ga", 0.1607, 0.8305, 0.0017], ["Ga", 0.0003, 0.9956, 0.0003], ["Ga", 0.1689, 0.3344, 0.9957], ["Ga", 0.3376, 0.6668, 0.0017], ["Ga", 0.3425, 0.165, 0.0013], ["Ga", 0.4985, 0.4927, 0.9989], ["Ga", 0.6663, 0.8343, 0.001], ["Ga", 0.4944, 0.0064, 0.998], ["Ga", 0.654, 0.3213, 0.9982], ["Ga", 0.8306, 0.6613, 0.0016], ["Ga", 0.8357, 0.1708, 0.0004], ["N", 0.168, 0.6655, 0.0122], ["N", 0.3263, 0.9905, 0.0143], ["N", 0.1701, 0.1663, 0.0104], ["N", 0.3333, 0.4977, 0.012], ["N", 0.5003, 0.8366, 0.0134], ["N", 0.5024, 0.3368, 0.015], ["N", 0.6639, 0.665, 0.012], ["N", 0.8355, 0.0024, 0.0119], ["N", 0.6663, 0.1632, 0.0125], ["N", 0.8281, 0.4938, 0.0132], ["N", 0.9954, 0.8295, 0.0149], ["N", 0.0052, 0.3326, 0.0131], ["Ga", 0.1672, 0.6669, 0.0526], ["Ga", 0.3332, 0.9988, 0.053], ["Ga", 0.1677, 0.1677, 0.0513], ["Ga", 0.3332, 0.4986, 0.0518], ["Ga", 0.5001, 0.8347, 0.0524], ["Ga", 0.5014, 0.3346, 0.0532], ["Ga", 0.6656, 0.6657, 0.0521], ["Ga", 0.8337, 0.0007, 0.0522], ["Ga", 0.666, 0.1663, 0.052], ["Ga", 0.8315, 0.4985, 0.0524], ["Ga", 0.9994, 0.833, 0.0534], ["Ga", 0.0016, 0.3329, 0.0523], ["N", 0.0, 0.5, 0.0654], ["N", 0.1667, 0.8333, 0.0654], ["N", 0.0, 0.0, 0.0654], ["N", 0.1667, 0.3333, 0.0654], ["N", 0.3333, 0.6667, 0.0654], ["N", 0.3333, 0.1667, 0.0654], ["N", 0.5, 0.5, 0.0654], ["N", 0.6667, 0.8333, 0.0654], ["N", 0.5, 0.0, 0.0654], ["N", 0.6667, 0.3333, 0.0654], ["N", 0.8333, 0.6667, 0.0654], ["N", 0.8333, 0.1667, 0.0654], ["Ga", 0.0, 0.5, 0.105], ["Ga", 0.1667, 0.8333, 0.105], ["Ga", 0.0, 0.0, 0.105], ["Ga", 0.1667, 0.3333, 0.105], ["Ga", 0.3333, 0.6667, 0.105], ["Ga", 0.3333, 0.1667, 0.105], ["Ga", 0.5, 0.5, 0.105], ["Ga", 0.6667, 0.8333, 0.105], ["Ga", 0.5, 0.0, 0.105], ["Ga", 0.6667, 0.3333, 0.105], ["Ga", 0.8333, 0.6667, 0.105], ["Ga", 0.8333, 0.1667, 0.105], ["N", 0.1667, 0.6667, 0.1179], ["N", 0.3333, 1.0, 0.1179], ["N", 0.1667, 0.1667, 0.1179], ["N", 0.3333, 0.5, 0.1179], ["N", 0.5, 0.8333, 0.1179], ["N", 0.5, 0.3333, 0.1179], ["N", 0.6667, 0.6667, 0.1179], ["N", 0.8333, 1.0, 0.1179], ["N", 0.6667, 0.1667, 0.1179], ["N", 0.8333, 0.5, 0.1179], ["N", 0.0, 0.8333, 0.1179], ["N", 1.0, 0.3333, 0.1179], ["Ga", 0.1667, 0.6667, 0.1575], ["Ga", 0.3333, 1.0, 0.1575], ["Ga", 0.1667, 0.1667, 0.1575], ["Ga", 0.3333, 0.5, 0.1575], ["Ga", 0.5, 0.8333, 0.1575], ["Ga", 0.5, 0.3333, 0.1575], ["Ga", 0.6667, 0.6667, 0.1575], ["Ga", 0.8333, 1.0, 0.1575], ["Ga", 0.6667, 0.1667, 0.1575], ["Ga", 0.8333, 0.5, 0.1575], ["Ga", 0.0, 0.8333, 0.1575], ["Ga", 1.0, 0.3333, 0.1575], ["N", 0.0, 0.5, 0.1704], ["N", 0.1667, 0.8333, 0.1704], ["N", 0.0, 0.0, 0.1704], ["N", 0.1667, 0.3333, 0.1704], ["N", 0.3333, 0.6667, 0.1704], ["N", 0.3333, 0.1667, 0.1704], ["N", 0.5, 0.5, 0.1704], ["N", 0.6667, 0.8333, 0.1704], ["N", 0.5, 0.0, 0.1704], ["N", 0.6667, 0.3333, 0.1704], ["N", 0.8333, 0.6667, 0.1704], ["N", 0.8333, 0.1667, 0.1704], ["Ga", 0.0, 0.5, 0.21], ["Ga", 0.1667, 0.8333, 0.21], ["Ga", 0.0, 0.0, 0.21], ["Ga", 0.1667, 0.3333, 0.21], ["Ga", 0.3333, 0.6667, 0.21], ["Ga", 0.3333, 0.1667, 0.21], ["Ga", 0.5, 0.5, 0.21], ["Ga", 0.6667, 0.8333, 0.21], ["Ga", 0.5, 0.0, 0.21], ["Ga", 0.6667, 0.3333, 0.21], ["Ga", 0.8333, 0.6667, 0.21], ["Ga", 0.8333, 0.1667, 0.21], ["N", 0.1667, 0.6667, 0.2229], ["N", 0.3333, 1.0, 0.2229], ["N", 0.1667, 0.1667, 0.2229], ["N", 0.3333, 0.5, 0.2229], ["N", 0.5, 0.8333, 0.2229], ["N", 0.5, 0.3333, 0.2229], ["N", 0.6667, 0.6667, 0.2229], ["N", 0.8333, 1.0, 0.2229], ["N", 0.6667, 0.1667, 0.2229], ["N", 0.8333, 0.5, 0.2229], ["N", 0.0, 0.8333, 0.2229], ["N", 1.0, 0.3333, 0.2229], ["H", 0.3333, 1.0, 0.2435], ["H", 0.1667, 0.1667, 0.2435], ["H", 0.3333, 0.5, 0.2435], ["H", 0.5, 0.8333, 0.2435], ["H", 0.6667, 0.6667, 0.2435], ["H", 0.6667, 0.1667, 0.2435], ["H", 0.8333, 0.5, 0.2435], ["H", 0.0, 0.8333, 0.2435], ["H", 1.0, 0.3333, 0.2435], ["O", 0.5993, 0.4397, 0.5965], ["O", 0.5747, 0.3571, 0.9079], ["O", 0.314, 0.1356, 0.6019], ["In", 0.0802, 0.4685, 0.7858], ["O", 0.2076, 0.3067, 0.842], ["O", 0.9279, 0.212, 0.6088], ["O", 0.583, 0.2848, 0.7075], ["O", 0.0843, 0.2803, 0.7961], ["P", 0.5241, 0.0689, 0.8399], ["O", 0.19, 0.5837, 0.7153], ["O", 0.8278, 0.3087, 0.8739], ["O", 0.3725, 0.6517, 0.6642], ["In", 0.3244, 0.4967, 0.8659], ["O", 0.5112, 0.9598, 0.8605], ["P", 0.1955, 0.932, 0.7123], ["O", 0.7204, 0.9832, 0.7765], ["O", 0.548, 0.6103, 0.6394], ["O", 0.9856, 0.4864, 0.9647], ["O", 0.3425, 0.9731, 0.7224], ["O", 0.881, 0.3721, 0.9223], ["O", 0.2372, 0.6261, 0.8697], ["O", 0.7612, 0.4807, 0.8161], ["O", 0.73, 0.114, 0.671], ["O", 0.3483, 0.3968, 0.7992], ["O", 0.2403, 0.1575, 0.9407], ["P", 0.8318, 0.4874, 0.7889], ["O", 0.1024, 0.4212, 0.6359], ["P", 0.9849, 0.8177, 0.9541], ["O", 0.3839, 0.6782, 0.9628], ["O", 0.8758, 0.8629, 0.6447], ["O", 0.4422, 0.3889, 0.8694], ["In", 0.2939, 0.1707, 0.8558], ["O", 0.722, 0.3537, 0.9609], ["O", 0.7036, 0.5439, 0.8744], ["O", 0.2073, 0.1448, 0.8094], ["O", 0.9886, 0.9744, 0.6022], ["O", 0.1788, 0.8659, 0.6015], ["P", 0.0704, 0.4305, 0.717], ["In", 0.7647, 0.9452, 0.6767], ["O", 0.5444, 0.6257, 0.7851], ["In", 0.8127, 0.467, 0.8549], ["O", 0.6615, 0.1347, 0.8253], ["O", 0.4894, 0.1762, 0.8515], ["In", 0.6295, 0.0783, 0.6336], ["O", 0.7476, 0.8267, 0.743], ["O", 0.7236, 0.4981, 0.681], ["O", 0.1886, 0.3182, 0.6017], ["P", 0.5103, 0.8228, 0.9523], ["O", 0.6676, 0.0428, 0.595], ["In", 0.4328, 0.1767, 0.7386], ["O", 0.974, 0.9463, 0.9637], ["O", 0.8372, 0.3487, 0.7853], ["P", 0.2913, 0.9994, 0.6153], ["O", 0.5602, 0.4896, 0.7212], ["In", 0.6619, 0.6226, 0.7534], ["O", 0.8592, 0.6824, 0.9642], ["O", 0.0821, 0.193, 0.6452], ["P", 0.4074, 0.5645, 0.8002], ["In", 0.1826, 0.9884, 0.9136], ["O", 0.958, 0.0154, 0.6904], ["O", 0.0819, 0.4848, 0.8306], ["P", 0.8355, 0.2469, 0.9007], ["O", 0.7474, 0.5063, 0.7663], ["P", 0.8275, 0.9567, 0.7617], ["O", 0.0151, 0.6293, 0.8602], ["P", 0.5817, 0.4198, 0.6964], ["O", 0.2103, 0.9496, 0.847], ["In", 0.6801, 0.1408, 0.7831], ["O", 0.4677, 0.3773, 0.6751], ["O", 0.427, 0.6038, 0.83], ["P", 0.2454, 0.8918, 0.8225], ["In", 0.0849, 0.0153, 0.6596], ["O", 0.0035, 0.5183, 0.6025], ["In", 0.5944, 0.4418, 0.6386], ["O", 0.8509, 0.2195, 0.9631], ["O", 0.2504, 0.9995, 0.6447], ["O", 0.1441, 0.8144, 0.6913], ["O", 0.5899, 0.8611, 0.6462], ["O", 0.2214, 0.7431, 0.8283], ["In", 0.5052, 0.9741, 0.901], ["O", 0.6452, 0.834, 0.9631], ["O", 0.1789, 0.3605, 0.9589], ["P", 0.8596, 0.8423, 0.6138], ["O", 0.4883, 0.9417, 0.9619], ["In", 0.1246, 0.0056, 0.7737], ["O", 0.6145, 0.7385, 0.6847], ["O", 0.0902, 0.8959, 0.7354], ["O", 0.1201, 0.3347, 0.705], ["O", 0.6615, 0.2874, 0.6422], ["O", 0.4091, 0.9794, 0.8173], ["P", 0.1299, 0.5611, 0.6208], ["In", 0.0959, 0.1515, 0.7196], ["P", 0.0709, 0.2754, 0.6223], ["O", 0.1277, 0.6517, 0.6434], ["O", 0.7248, 0.8327, 0.6038], ["O", 0.9869, 0.5973, 0.7877], ["O", 0.9216, 0.0846, 0.7445], ["In", 0.7634, 0.3148, 0.6794], ["O", 0.9937, 0.8188, 0.9232], ["In", 0.4599, 0.2454, 0.9402], ["O", 0.4702, 0.1646, 0.9761], ["P", 0.1333, 0.6133, 0.8482], ["O", 0.3876, 0.0508, 0.9143], ["O", 0.1784, 0.8843, 0.7959], ["P", 0.567, 0.4666, 0.8902], ["P", 0.2023, 0.2806, 0.811], ["O", 0.4308, 0.9978, 0.6129], ["O", 0.4848, 0.4438, 0.9627], ["O", 0.2493, 0.1798, 0.7491], ["O", 0.0285, 0.3952, 0.7463], ["P", 0.5276, 0.7092, 0.6582], ["O", 0.9157, 0.9272, 0.782], ["O", 0.1577, 0.1169, 0.8874], ["P", 0.8583, 0.3562, 0.9537], ["O", 0.5362, 0.5682, 0.9055], ["O", 0.5251, 0.1683, 0.7717], ["In", 0.2232, 0.688, 0.6803], ["O", 0.8604, 0.7083, 0.6051], ["O", 0.267, 0.6232, 0.6049], ["In", 0.1242, 0.235, 0.9207], ["O", 0.2504, 0.4323, 0.9049], ["O", 0.9493, 0.4213, 0.6993], ["O", 0.2107, 0.0648, 0.6969], ["O", 0.9436, 0.2017, 0.9015], ["O", 0.3001, 0.5887, 0.7858], ["O", 0.5008, 0.81, 0.9216], ["O", 0.1266, 0.835, 0.9646], ["In", 0.3758, 0.5076, 0.9383], ["O", 0.6961, 0.1335, 0.9112]]}, "definitions": "The barrier for holes is the channel's valence edge less the insulator's, and that for electrons is the insulator's conduction edge less the channel's. By our own rule, the glass's valence edge passes over one filled level for every 20 anions, which in oxides usually puts it 0.2 to 0.7 eV under the highest, and with nitrogen can put it further. Its conduction edge passes over up to as many empty levels that are spread over fewer than ten atoms.", "run_times": ["r²SCAN and HSE06 on the channel's crystal (4 atoms): 11 s on 16 vCPUs (Intel Xeon).", "melt, quench and vibrations of the glass with PET-MAD, 6 runs (114 atoms): 2,423 to 3,246 s each on 4 vCPUs (AMD EPYC).", "r²SCAN relaxation of the glass in the DFT code, 6 runs (114 atoms): 296 to 1,104 s each on 16 vCPUs (AMD EPYC, Intel Xeon).", "levels of the glass in the DFT code, once with HSE06 and twice with dielectric-dependent PBE0, 6 runs (114 atoms): 406 to 726 s each on 16 vCPUs (AMD EPYC, Intel Xeon).", "melt and quench of the insulator on the channel with PET-MAD, 10 runs (297 atoms): 1,198 to 2,196 s each on 16 vCPUs (AMD EPYC).", "r²SCAN relaxation of the stack in the DFT code, 10 runs (387 atoms): 437 to 771 s each on 16 vCPUs (AMD EPYC)."]}